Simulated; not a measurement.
{"formula": "IrPdGe2", "space_group": "Pmn2_1", "property": "optical response and colour of a metal", "method": {"name": "r²SCAN", "program": "dft", "known_error": "In our tests on 21 metals, its reflectance near 633 nm missed the measured one by 4 percentage points in the median, but by 19 to 28 in copper, TiN and AuAl₂, and in an earlier test by 38 in VN."}, "notes": ["The spectrum is that of independent particles, without local fields or spin–orbit coupling. The free electrons' damping isn't calculated, but taken as 0.1 eV. The transitions between bands are smeared by 0.1 eV, and their lifetimes, which would smooth peaks and dips, are left out.", "A reflectance is a flat surface's at normal incidence, and the colour is that of its mirror reflection in daylight. They and ε are means over polarisations. The film is free-standing and has that mean ε, and the sunlight is AM1.5G. The sphere is far smaller than the wavelength, and a value for a range is a mean over photon energy.", "The lowest plasmon is taken as the first energy at which ε₁ rises through zero with an ε₂ under 2, or under 5 if that zero is sharp. The strongest peak of energy loss can lie far higher. Over 8 eV ε₁ often grazes zero, so the plasmon can be many eV wide, and another zero could have counted. Its energy hasn't been tested against measurement."], "values": {"unscreened_plasma_energy_of_free_electrons_eV": 3.68, "least_unscreened_plasma_energy_over_polarisations_eV": 2.48, "polarisation_of_plasmon_and_onset": "along a", "lowest_plasmon_eV": 19.24, "interband_onset_eV": null, "reflectance_percent": {"450 nm": 49, "550 nm": 50, "633 nm": 50, "650 nm": 51}, "permittivity_at_633_nm": {"ε1": 7.7, "ε2": 20}, "interband_ε2": {"0.5 eV": 6.3, "0.75 eV": 9.8, "1 eV": 17, "1.25 eV": 21, "1.5 eV": 24, "2 eV": 18, "3 eV": 17, "5 eV": 13}, "colour_CIELAB": {"L*": 76, "a*": -1, "b*": 0, "C*": 1}, "sunlight_absorbed_by_an_opaque_piece_percent": 50, "daylight_through_a_10_nm_film_percent": 23, "width_of_hyperbolic_range_eV": 0.14, "absorption_of_a_small_sphere_in_water_um2_per_um3": {"400 to 700 nm": 10, "700 to 1350 nm": 3.5}, "mean_interband_ε2_from_800_to_2500_nm": 16}, "structure": {"cell": {"a": 3.639, "b": 5.568, "c": 6.231}, "sites": [["Ir", "2a", 0, 0.2489, 0], ["Pd", "2a", 0, 0.7468, 0.1008], ["Ge", "2a", 0, 0.0538, 0.3796], ["Ge", "2a", 0, 0.5644, 0.7157]], "relaxed_in": "r²SCAN", "starting_structure": "a calculated one from the Open Quantum Materials Database"}, "ground_state": {"method": "r²SCAN", "program": "dft", "energy_above_hull_meV_per_atom": 0, "magnetic_order": "none"}, "notes_on_the_results": {"notes": ["The free electrons' plasma energy is 3.68 eV (5.1 along a, 2.5 along b and 2.9 along c). The plasmon is given for light polarised along a, where the crystal conducts best. That polarisation's ε₁ first rises through zero at 0.84 eV, but with an ε₂ of 13 that is too damped to count as a plasmon. The lowest zero that is sharp, or has little loss, is the plasmon at 19.24 eV.", "Up to 8 eV, the mean ε₂ of the transitions between bands has a local peak of 25 at 1.4 eV. For light polarised along a, the ε₂ of the transitions between bands is already over 1 at 0.3 eV, the lowest energy that is looked at, so no onset is given. A clear window, in which it stays under 1 just above the plasmon, is looked for only where the plasmon lies under 5 eV.", "At 633 nm, by axis, ε is −0.17 + 22i along a, 15 + 12i along b and 8.6 + 26i along c. Depending on the polarisation, it reflects 55% along a, 41% along b and 54% along c, a contrast of 14 points.", "The absorption of a small sphere of it in water has no strong, clear peak between 0.5 and 5 eV, but rises to 39 μm² per μm³ by 5 eV. The sphere's plasmon needs ε₁ near −3.5 and a small ε₂.", "From 0.59 eV to 0.73 eV the crystal is hyperbolic: ε₁ is negative for one polarisation and positive for another, and in both larger in size than ε₂. The loss matters least at 0.70 eV, where ε is −19 + 14i along a, 12 + 8.4i along b and 22 + 16i along c. Its lower end is set by the positive ε₁, and just beyond it ε is 13 + 14i along c. Its upper end is set by the negative ε₁, and just beyond it ε is −13 + 13i along a."]}, "run_times": {"this_property": ["r²SCAN single point with independent-particle optics (8 atoms, 480 k-points, 240-point k-mesh for the optics, 123 bands, k·p interpolation between the k-points): 2.1 min on 4 vCPUs (AMD EPYC)."]}}